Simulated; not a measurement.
{"subject": "2H-MoSe₂ with Te on 1% of the Se sites (3.2×10²⁰ cm⁻³)", "series": ["Dopants on 1% of the Se sites of 2H-MoSe₂ (3.2×10²⁰ cm⁻³)", "Te on Se in 2H-MoSe₂"], "host": {"name": "2H-MoSe₂", "space_group": "P6_3/mmc", "conventional_vectors_ang": {"a": [3.305, 0.0, 0.0], "b": [-1.653, 2.863, 0.0], "c": [0.0, 0.0, 13.093]}, "about": "Its lattice was relaxed beforehand in our DFT code, with r²SCAN+rVV10. It's the bulk layered crystal, and not a monolayer. Where the cell has several layers, only one holds a dopant.", "conduction_edge_at": "0.54 of the way from Γ to K", "valence_edge_at": "Γ"}, "cell": {"about": "One neutral dopant in a periodic cell with the undoped lattice, so the dopants form an ordered array, all of them substitutional, with no pairs, clusters or compensating defects. It doesn't show whether so much can be dissolved, or how much of it would be active in a real sample. In particular, one neutral dopant can't form a negative DX centre by taking another's electron.", "formula": "Mo50Se99Te", "nearest_dopants_apart_ang": 13.1, "vectors_ang": [[0.0, 0.0, -13.093], [8.263, -14.313, 0.0], [-16.527, 0.0, 0.0]]}, "structure": {"method": "r²SCAN+rVV10 in VASP 6.6.1 (our patched build), on a k-mesh of 3×3×3, through Γ, with our own optimiser. PBEsol first relaxed 6 starts with no symmetry in a cell of 72 atoms: the dopant on its site, with its neighbours moved out or in, with a bond broken in either of two ways, and shaken. r²SCAN+rVV10 then relaxed the lowest few there, each with the symmetry that it nearly had, and the best once more with no symmetry and a bond stretched. The lowest, and up to three others that might be lower at this concentration, were then relaxed in this cell. A form with less symmetry is taken only if it's lower by about 0.03 eV. In r²SCAN+rVV10, a dopant whose valence differs from the replaced atom's began with a moment, and unless one is given lost it, or was lower without it. A hybrid's own relaxation, which wasn't run, might trap a carrier that this leaves free.", "site": "Se site, beside 3 Mo", "point_group": "3m", "keeps_the_site's_symmetry": true, "dopant's_move_ang": 0.21, "bonds_ang": ["Mo 2.698", "Mo 2.698", "Mo 2.698"], "the_replaced_atom's_bonds_ang": ["Mo 2.530", "Mo 2.530", "Mo 2.530"], "atoms_near_the_dopant_ang": ["Te 0.000 0.000 0.000", "Mo 1.684 -0.972 1.871", "Mo -1.684 -0.972 1.871", "Mo 0.000 1.944 1.871", "Se -3.330 0.001 0.214", "Se 3.330 0.001 0.214", "Se 1.664 -2.884 0.214", "Se -1.664 -2.884 0.214", "Se -1.666 2.883 0.214", "Se 1.666 2.883 0.214", "Se 0.000 0.000 3.489", "Se 1.660 -0.958 -3.030", "Se -1.660 -0.958 -3.030", "Se 0.000 1.917 -3.030"]}, "lattice_strain": {"method": "r²SCAN+rVV10 in VASP 6.6.1 (our patched build): the doped cell's stress, less the undoped cell's and corrected for the plane waves' cutoff and the forces left on its atoms, over the host's stiffness. This is the strain that would free the cell, to first order, averaged over the dopant's orientations. It includes the free carriers' own effect. The bands below are at the undoped lattice, and the gap's further change is the undoped host's under this strain, in r²SCAN+rVV10.", "known_error": "Against measured lattices, for 17 dopants in Si, Ge, diamond, GaAs, GaSb and two oxides, the median error in the strain over the dopants' density was 0.25 Å³, or 9%, with every sign right, which passed our check. In those oxides, Nb's in SrTiO₃ was 1% too large, and Sn's in In₂O₃ 37% too small. It has no layered host.", "mean_linear_strain_percent": 0.097, "by_axis_percent": {"across c": 0.064, "along c": 0.163}, "linear_strain_over_the_dopants'_density_ang3": 3.0, "gap's_further_change_eV": 0.007}, "bands": {"method": "Each method is a self-consistent run in VASP 6.6.1 (our patched build) on the structure above, with a Gaussian smearing of 0.08 eV and no spin–orbit coupling. Our own script unfolds its orbitals by projecting them on the host's Bloch states. A doped cell's band edge is where most of the weight of the host's edge state has gone, so the dopant's own states may lie in the gap beyond it. Where the dopant splits degenerate states, an edge or valley is the mean of those that fold onto one k-point of the cell. Changes are from the same cell with no dopant, and an edge's own shift is against the mean potential at the cores of the host's atoms beyond the dopant's neighbours. A share on an atom is that of the weight within all the atoms' spheres. Carriers count as free where over half of their orbital (or 35%, if that gives a whole number of them) lies on the host's few states nearest the edge, or nearly all on its nearest dozen, and the edge itself holds some. Two filled orbitals that share one such state evenly count as one. The plane waves reach 330 eV, with the PAW files Mo_sv, Se_GW and Te_GW. The array folds host states near the conduction edge onto each other, and the dopant's self-consistent potential mixes them. The scattering potential is the root-mean-square matrix element between those that first become nearly level, about 0.00 eV from the edge and 0.76 Å⁻¹ apart, times the cell's volume. Where a second band is nearly level at the same wavevector, the mean includes the element with it too, which may be zero by symmetry. In the Born approximation the rate of scattering between them goes as its square. It isn't a mobility, and says nothing of scattering between other states. It's left out where the dopant mixes them strongly with further levels.", "known_error": "For 11 isovalent dopants in tetrahedral hosts and In₂O₃, HSE06's change of gap, with the lattice free, always had the measured sign, and a median error of 0.02 eV, or 18% (15 to 34% in the meta-GGAs). It missed our check on the differences between one host's dopants. In our tests on F in ZnO and Al in Si, a cutoff of 620 eV with finer grids moved the meta-GGAs' change of gap, Fermi level and mass by at most 1%. For Al in 54 atoms of Si, a finer k-mesh moved HSE06's by 3%, 1% and under 1%. The array's shape matters. For 147 dopants in two shapes of cell, scaled to one concentration, r²SCAN's change of gap differed by a median of 0.012 eV (28% of it), and for one in ten by over 0.04 eV, or more than its own size.", "r²SCAN, a meta-GGA": {"k_mesh": "3×3×3, through Γ", "spin": "It was run without spin.", "outcome": "It gives no free carriers.", "undoped_gap_eV": 0.998, "gap_change_eV": -0.007, "conduction_edge": {"shift_eV": -0.007, "weight_kept_percent": 99, "on_the_dopant_percent": 0.5}, "valence_edge": {"shift_eV": 0.001, "weight_kept_percent": 100, "on_the_dopant_percent": 0.3}, "gap_between_the_cell's_filled_and_empty_bands_at_the_k_points_run_eV": 0.99, "next_valleys": [{"band": "conduction", "at": "0.25 of the way from K to H", "from_the_edge_when_undoped_eV": 0.179, "change_eV": 0.01}, {"band": "valence", "at": "K", "from_the_edge_when_undoped_eV": 0.323, "change_eV": -0.005}], "conduction_band_at_the_level_that_one_electron_for_each_dopant_would_reach": {"slope_over_the_undoped_band's": 1.01, "with_only_the_seven_nearest_put_down_to_the_array": 1.0, "with_the_array's_own_slowing": 0.97, "weight_kept_percent": 99, "on_the_dopant_percent": 0.5, "on_the_replaced_atom_when_undoped_percent": 0.2}, "scattering_potential_for_electrons_eV_ang3": 7.0}, "TASK, a meta-GGA made for band gaps": {"k_mesh": "3×3×3, through Γ", "spin": "It was run without spin.", "outcome": "It gives no free carriers.", "undoped_gap_eV": 1.223, "gap_change_eV": -0.009, "conduction_edge": {"shift_eV": -0.007, "weight_kept_percent": 99, "on_the_dopant_percent": 0.5}, "valence_edge": {"shift_eV": 0.001, "weight_kept_percent": 100, "on_the_dopant_percent": 0.3}, "gap_between_the_cell's_filled_and_empty_bands_at_the_k_points_run_eV": 1.213, "next_valleys": [{"band": "conduction", "at": "0.25 of the way from K to H", "from_the_edge_when_undoped_eV": 0.032, "change_eV": 0.013}, {"band": "valence", "at": "K", "from_the_edge_when_undoped_eV": 0.33, "change_eV": -0.005}], "conduction_band_at_the_level_that_one_electron_for_each_dopant_would_reach": {"slope_over_the_undoped_band's": 1.0, "with_only_the_seven_nearest_put_down_to_the_array": 1.0, "with_the_array's_own_slowing": 0.97, "weight_kept_percent": 99, "on_the_dopant_percent": 0.5, "on_the_replaced_atom_when_undoped_percent": 0.2}, "scattering_potential_for_electrons_eV_ang3": 6.0}, "LAK, a meta-GGA made for gaps and bonding": {"k_mesh": "3×3×3, through Γ", "spin": "It was run without spin.", "outcome": "It gives no free carriers.", "undoped_gap_eV": 1.063, "gap_change_eV": -0.007, "conduction_edge": {"shift_eV": -0.006, "weight_kept_percent": 99, "on_the_dopant_percent": 0.4}, "valence_edge": {"shift_eV": 0.001, "weight_kept_percent": 100, "on_the_dopant_percent": 0.3}, "gap_between_the_cell's_filled_and_empty_bands_at_the_k_points_run_eV": 1.056, "next_valleys": [{"band": "conduction", "at": "0.25 of the way from K to H", "from_the_edge_when_undoped_eV": 0.172, "change_eV": 0.011}, {"band": "valence", "at": "K", "from_the_edge_when_undoped_eV": 0.315, "change_eV": -0.005}], "conduction_band_at_the_level_that_one_electron_for_each_dopant_would_reach": {"slope_over_the_undoped_band's": 1.01, "with_only_the_seven_nearest_put_down_to_the_array": 1.01, "with_the_array's_own_slowing": 0.97, "weight_kept_percent": 99, "on_the_dopant_percent": 0.5, "on_the_replaced_atom_when_undoped_percent": 0.2}, "scattering_potential_for_electrons_eV_ang3": 7.0}, "no_result": {"HSE06": "It wasn't run in this cell."}, "agreement": "The methods agree on the number of free carriers. At the undoped lattice the gap changes by no more than 0.01 eV in r²SCAN, TASK and LAK."}, "run_times": ["PBEsol relaxation of a doped cell in VASP, 6 runs (72 atoms): 550 to 1,331 s each on 8 vCPUs (AMD EPYC, Intel Xeon).", "r²SCAN+rVV10 relaxation of a doped cell in VASP, 3 runs (72 to 150 atoms): 1,006 to 3,481 s each on 32 vCPUs (AMD EPYC, Intel Xeon).", "r²SCAN bands of the doped cell in VASP (150 atoms): 1,892 s on 32 vCPUs (AMD EPYC).", "r²SCAN bands of the undoped cell in VASP (150 atoms): 2,317 s on 32 vCPUs (AMD EPYC).", "TASK bands of the doped cell in VASP (150 atoms): 2,932 s on 32 vCPUs (AMD EPYC).", "TASK bands of the undoped cell in VASP (150 atoms): 1,945 s on 32 vCPUs (AMD EPYC).", "LAK bands of the doped cell in VASP (150 atoms): 3,213 s on 32 vCPUs (AMD EPYC).", "LAK bands of the undoped cell in VASP (150 atoms): 2,539 s on 32 vCPUs (AMD EPYC).", "r²SCAN+rVV10 stress of the doped cell in VASP (150 atoms): 5,228 s on 32 vCPUs (AMD EPYC).", "r²SCAN+rVV10 stress of the undoped cell in VASP (150 atoms): 3,152 s on 32 vCPUs (AMD EPYC)."]}